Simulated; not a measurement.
{"formula": "Ca3PtGa3", "space_group": "C2/m", "property": "orbital make-up of the electronic states", "method": {"name": "r²SCAN, with Löwdin's projections of the states", "program": "our DFT code", "known_error": "In our tests on 61 crystals, our DFT code and VASP agreed within 0.05 eV on a centre and 1 point on a share nine times in ten, but another choice of orbitals often changes a share by 10 to 60% of itself, and typically moves a centre by 0.1 eV, or by 0.3 for an early metal's d and 0.7 for a metal's p."}, "notes": ["Our DFT code projects the states on free atoms' orbitals, made orthogonal by Löwdin's method, and our own script averages over energy, so counts and shares are approximate.", "A shell's centre is the mean energy of the middle 80% of its filled states, over all its element's atoms, and its marks are the means around their 10% and 90% points. Its count includes its share of the bonds, so a formally empty shell has one too.", "Energies are from the Fermi level, and states are counted down to −12 eV, or −17 for Ga 4s and Ga 4p. A shell may have gaps between its marks, so its centre is a mean and needn't be a level. Weight in a distant band can pull a mark far out, and the centre too.", "Densities of states are of both spins, and are converged to about 5%, except beside narrow peaks and in dips. Those at the Fermi level are averaged over about 0.1 eV, so beside a steep edge they take in its tail.", "The rest of the states lies in shells that aren't named, such as most elements' outer s, or in no orbital, as between the atoms. Most metals' empty p shells aren't projected on, so their neighbours' counts and shares take in part of that weight.", "The empty d shell of Ca is projected on for the shares, and not for the counts.", "The d shell of Ca is wide enough to take in part of the neighbours' states, so its weight at the Fermi level can be too high.", "These states are calculated without spin–orbit coupling, which would split Pt 5d."], "structure": {"cell": {"a": 10.92, "b": 4.355, "c": 14.763, "beta": 109.1}, "sites": [["Ca", "4i", 0.0203, 0, 0.384], ["Ca", "4i", 0.1096, 0, 0.9239], ["Ca", "4i", 0.2451, 0, 0.2333], ["Pt", "4i", 0.2635, 0, 0.6127], ["Ga", "4i", 0.3366, 0, 0.4602], ["Ga", "4i", 0.4001, 0, 0.9231], ["Ga", "4i", 0.4582, 0, 0.7665]], "relaxed_in": "r²SCAN", "starting_structure": "a calculated one from the Alexandria database"}, "values": {"filled_shells": {"Pt 5d": {"electrons_per_atom": 9.1, "centre_eV": -3.42, "lower_mark_eV": -4.7, "upper_mark_eV": -2.2}, "Ga 4s": {"electrons_per_atom": 1.4, "centre_eV": -6.11, "lower_mark_eV": -8.1, "upper_mark_eV": -2.1}, "Ga 4p": {"electrons_per_atom": 2.7, "centre_eV": -1.97, "lower_mark_eV": -5.3, "upper_mark_eV": -0.2}}, "states_at_the_fermi_level_per_eV_per_atom": 0.62, "mean_states_per_eV_per_atom_in_ranges_from_the_fermi_level": {"−1.5 to 0 eV": 0.55, "−0.3 to 0 eV": 0.69, "0 to 0.3 eV": 0.57, "0 to 1.5 eV": 0.5}, "shares_at_the_fermi_level_percent": {"Ga 4p": 56, "Ca 3d": 29, "Pt 5d": 5, "Ga 4s": 2, "the rest": 7}, "states_at_the_fermi_level_per_eV_per_atom_of_its_element": {"Ca 3d": 0.41, "Pt 5d": 0.23, "Ga 4s": 0.033, "Ga 4p": 0.81}}, "ground_state": {"method": "r²SCAN", "program": "our DFT code", "energy_above_hull_meV_per_atom": 34, "magnetic_order": "none"}, "notes_on_the_results": {"notes": ["Within 1.5 eV of the Fermi level the density of states, per eV and atom and averaged over about 0.1 eV, is highest (0.77) at +1.45 eV. Within 1.5 eV of the Fermi level it is lowest (0.36) at +1.05 eV."]}, "run_times": {"this_property": ["Our DFT code, r²SCAN single point with density of states, 2 runs (14 atoms, 9×9×9 k-mesh, 17×17×17 k-mesh for the density of states): 4.1 to 4.5 min each on 16 vCPUs (AMD EPYC).", "Of these, the runs added for the analysis of the shells (methods run: r²SCAN) used 73 vCPU-minutes.", "Of these, the runs added for the analysis of the Fermi level (methods run: r²SCAN) used 66 vCPU-minutes.", "A calculation may also rest on runs that weren't added for it."]}}